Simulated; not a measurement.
{"title": "On fluorinated bixbyite In₂O₃(111), with 3.4 F per nm², one In atom takes 3 Cl in exchange for the surface's halide", "sort": "ligand exchange", "process": "A model of a step in thermal atomic layer etching. Materials and reagents are varied systematically, so this pair needn't be a known or workable etch.", "surface": "fluorinated bixbyite In₂O₃(111), with 3.4 F per nm². The reacting atom is one of the top In atoms, chosen for its bonds to F. It starts with 3 O and 3 F as neighbours, of which no F is terminal.", "notation": "Each energy is that of its equation's right side less the left, so it's negative where energy is released. What isn't in square brackets is a gas.", "series": [{"series": "On fluorides and fluorinated surfaces, a metal atom takes 3 Cl in exchange for the surface's halide", "what_changes": "the surface", "here": "fluorinated bixbyite In₂O₃(111), with 3.4 F per nm²"}, {"series": "On fluorinated bixbyite In₂O₃(111), with 3.4 F per nm², one In atom takes 3 of an anionic ligand in exchange for the surface's halide", "what_changes": "the ligand", "here": "Cl"}, {"series": "On fluorinated bixbyite In₂O₃(111), with 3.4 F per nm², one In atom takes one Cl after another", "what_changes": "their number", "here": 3}, {"series": "On fluorides and fluorinated surfaces, a metal atom takes as many Cl as its valence", "what_changes": "the surface", "here": "fluorinated bixbyite In₂O₃(111), with 3.4 F per nm²"}], "method": {"slab": "The slab was cut from the bulk crystal, with 3 trilayers, of which the lowest is held. Some of the top layer's O were each exchanged for two F, at places that were sought with the learned potential PET-MAD and ranked in r²SCAN+rVV10. Its back has the same ending, which is held too. For this record DFT relaxed all but the 43 held atoms of the slab's 126 (In₄₈O₆₆F₁₂), in a periodic cell of 14.32 by 14.32 Å at 120° (1.78 nm²) that is 27.5 Å high.", "dft": "Plane-wave PAW DFT in our DFT code, with a cutoff of 570 eV (around which the plane waves fade out), a 2×2 mesh of k-points shifted from Γ by 0.5 and 0.5 of a step, Gaussian smearing of 0.02 eV and a dipole correction. Each gas is one molecule in a box, at the same cutoff. Structures were converged on r²SCAN+rVV10's own forces, to 0.03 eV/Å unless a doubt says otherwise, by our optimiser, in which a learned potential only chooses the next point. Each energy is then a single point with a search for lower electronic states, magnetic ones included. The values in HSE06-D3(BJ), rev-vdW-DF2, RPBE and ωB97M-V are such single points on r²SCAN+rVV10's structures, and not those methods' own minima or saddles. RPBE has no dispersion term, so can put a state that dispersion binds, as it does a large adsorbed molecule, far too high.", "search": "Each changed surface was searched with the potential PET-MAD-S 1.6, learned from r²SCAN without spin, with D3(BJ) added, in 432 to 576 relaxations from random starts, short hot dynamics, ligands placed anew and hops of anions. Only forms in which every ligand is whole and bonded to the reacting atom, and no other metal atom has moved by over 1.6 Å, were counted. Those counts include a deeper search, from new starts and with more moves of anions, for the surface with 2 Cl on its In atom and 2 F fewer, the surface with 3 Cl on its In atom and 3 F fewer and the surface without its In atom and 3 F. The vacancy was also searched without the limit on moves, which gained 0.1 eV at most. Molecules' shapes and spins were searched with the learned potential OrbMol-v2. DFT relaxed the lowest one or few of each, and its own lowest is given. A lower form may exist."}, "known_errors": ["This sort missed our check against the temperatures at which chlorosilanes and TiCl₄ begin to etch fluoride powders, which tests only an order. Over 17 cases, the energy of an atom's whole removal from one flat face in r²SCAN+rVV10 put 28 of 38 like pairs (74%) in the measured order, where the mark was 75% and chance gives 50%. Those cases rest on seven slabs, and no other ligand or sort of surface was tested.", "A search with twice the effort and another seed led DFT to a form of one of the changed surfaces over 0.1 eV lower in 11 of 46 repeated cases (by up to 1.33 eV). Those repeats were made without any deeper search. On halides, slabs with 1.5 to 2.1 times the atoms changed 12 cases' energies by 0.076 eV on average (2.1% of their mean size), and by at most 0.22. VASP, on the same structures and where it found the same total moments, changed 26 cases' energies by 0.035 eV on average (1.3% of their mean size), and by at most 0.18. A finer k-mesh changed 24 cases' energies by 0.007 eV on average (0.2% of their mean size), and by at most 0.08.", "With two or more ligands on the atom, one search alone can miss a far lower form. ", "Molecules and crystals passed our check of the changes between like cases, against measured or tabulated enthalpies, which include the vibrations that these energies lack. r²SCAN+rVV10's mean errors, with their shares of the enthalpies' mean size, were 0.17 eV (5%) for 19 sublimations of halides, 0.10 eV (9%) for 13 gaseous dimers and adducts, 0.31 eV (33%) for 9 gas reactions that each exchange two to four F for Cl (half of it from InF₃ alone) and 0.33 eV (35%) for 4 reactions that form gaseous acetylacetonates. In the first two groups its values mostly lie above the enthalpies. On r²SCAN+rVV10's structures the four shares were 4, 8, 50 and 52% in HSE06-D3(BJ); 11, 10, 39 and 46% in rev-vdW-DF2; 43, 42, 41 and 53% in RPBE; 4, 5, 35 and 24% in ωB97M-V.", "Energies are electronic ones, extrapolated to no smearing, with no zero-point, thermal or entropy terms and no spin–orbit coupling. They hold for this slab and coverage, and the slab's size wasn't varied for this case.", "These are differences between minima. No barrier was calculated, nor any decomposition of the ligands, and each gas is the one written molecule, though some would condense or form larger ones."], "values": [{"quantity": "energy to take up the last ligand from its acid", "definition": "[the surface with 2 Cl on its In atom and 2 F fewer] + HCl → [the surface with 3 Cl on its In atom and 3 F fewer] + HF", "eV": {"r²SCAN+rVV10": -0.28, "HSE06-D3(BJ)": -0.49, "rev-vdW-DF2": -0.28, "RPBE": -0.08, "ωB97M-V": -0.33}, "agreement": "The 4 methods with dispersion agree on the sign, and span 0.21 eV, or 75% of r²SCAN+rVV10's value. RPBE, without dispersion, has the same sign as r²SCAN+rVV10."}, {"quantity": "energy for the atom to leave with its ligands", "definition": "[the surface with 3 Cl on its In atom and 3 F fewer] → [the surface without its In atom and 3 F] + InCl₃", "eV": {"r²SCAN+rVV10": 5.78, "HSE06-D3(BJ)": 5.65, "rev-vdW-DF2": 4.73, "RPBE": 2.57, "ωB97M-V": 5.88}, "agreement": "The 4 methods with dispersion agree on the sign, and span 1.15 eV, or 20% of r²SCAN+rVV10's value. RPBE, without dispersion, has the same sign as r²SCAN+rVV10."}, {"quantity": "energy for the atom to leave as its plain halide", "definition": "[the starting surface] → [the surface without its In atom and 3 F] + InF₃", "eV": {"r²SCAN+rVV10": 6.65, "HSE06-D3(BJ)": 6.17, "rev-vdW-DF2": 5.54, "RPBE": 3.88, "ωB97M-V": 6.68}, "agreement": "The 4 methods with dispersion agree on the sign, and span 1.14 eV, or 17% of r²SCAN+rVV10's value. RPBE, without dispersion, has the same sign as r²SCAN+rVV10."}, {"quantity": "energy of the whole removal from this site", "definition": "[the starting surface] + 3 HCl → [the surface without its In atom and 3 F] + InCl₃ + 3 HF", "eV": {"r²SCAN+rVV10": 4.8, "HSE06-D3(BJ)": 4.07, "rev-vdW-DF2": 3.78, "RPBE": 2.2, "ωB97M-V": 4.76}, "agreement": "The 4 methods with dispersion agree on the sign, and span 1.02 eV, or 21% of r²SCAN+rVV10's value. RPBE, without dispersion, has the same sign as r²SCAN+rVV10."}, {"quantity": "dimerisation energy of the product", "definition": "2 InCl₃ → (InCl₃)₂", "eV": {"r²SCAN+rVV10": -1.41, "HSE06-D3(BJ)": -1.3, "rev-vdW-DF2": -1.16, "RPBE": -0.77, "ωB97M-V": -1.32}, "agreement": "The 4 methods with dispersion agree on the sign, and span 0.25 eV, or 18% of r²SCAN+rVV10's value. RPBE, without dispersion, has the same sign as r²SCAN+rVV10."}, {"quantity": "energy to take up the last ligand from another reagent", "definition": "[the surface with 2 Cl on its In atom and 2 F fewer] + SiCl₄ → [the surface with 3 Cl on its In atom and 3 F fewer] + SiFCl₃", "eV": {"r²SCAN+rVV10": -0.82, "HSE06-D3(BJ)": -0.92, "rev-vdW-DF2": -0.76, "RPBE": -0.54, "ωB97M-V": -0.85}, "agreement": "The 4 methods with dispersion agree on the sign, and span 0.16 eV, or 20% of r²SCAN+rVV10's value. RPBE, without dispersion, has the same sign as r²SCAN+rVV10."}, {"quantity": "energy of the whole removal from this site by that reagent", "definition": "[the starting surface] + 3 SiCl₄ → [the surface without its In atom and 3 F] + InCl₃ + 3 SiFCl₃", "eV": {"r²SCAN+rVV10": 3.17, "HSE06-D3(BJ)": 2.77, "rev-vdW-DF2": 2.34, "RPBE": 0.81, "ωB97M-V": 3.19}, "agreement": "The 4 methods with dispersion agree on the sign, and span 0.85 eV, or 27% of r²SCAN+rVV10's value. RPBE, without dispersion, has the same sign as r²SCAN+rVV10."}], "notes": ["In the search for the surface with 2 Cl on its In atom and 2 F fewer, the learned potential met a form 0.46 eV below its own lowest, in which a ligand was no longer bonded to the reacting atom, and which DFT didn't calculate. That form was passed over, so the state may be metastable.", "In the search for the surface with 3 Cl on its In atom and 3 F fewer, the learned potential met a form 0.55 eV below its own lowest, in which a ligand was no longer bonded to the reacting atom, and which DFT didn't calculate. That form was passed over, so the state may be metastable."], "states": {"about": "All of these are r²SCAN+rVV10's, unless a key names another method. An atom's number is its place in the cell, and a bonded neighbour is any atom within about 1.3 times the sum of the covalent radii. A slab's gap and edges are those of the whole thin slab at its k-points, surface states and underside included, so they aren't the material's own. Those points omit Γ, so they can overstate even the slab's gap, and serve only to compare states. Where a molecule has no bound empty level, its LUMO is a state of its box. The dipole is the whole cell's, and is positive where its positive end is on top. Numbers differ from state to state. Positions are those of the reacting atom, its ligands and their bonded neighbours, or of the atoms around a vacancy, with the vacuum along +z.", "each": [{"state": "the starting surface", "formula": "In₄₈O₆₆F₁₂", "bonded_neighbours_Å": {"In102": "O85 2.11, O86 2.11, O84 2.11, F122 2.22, F123 2.22, F121 2.22"}, "bonds_that_tie_it_to_the_surface_Å": {"In102": [2.11, 2.11, 2.11, 2.22, 2.22, 2.22]}, "bader_charges_e": {"In102": 2.03}, "gap_eV": {"r²SCAN+rVV10": 1.99, "HSE06-D3(BJ)": 2.96}, "band_edges_from_the_vacuum_eV": {"r²SCAN+rVV10": {"highest_filled": -7.25, "lowest_empty": -5.26}, "HSE06-D3(BJ)": {"highest_filled": -7.94, "lowest_empty": -4.98}}, "dipole_e_Å": 0.04, "positions_Å": "O84 15.99 0.97 12.30; O85 14.33 -1.93 12.30; O86 12.65 0.96 12.30; In102 14.32 0.00 13.16; F121 14.38 1.89 14.32; F122 12.66 -0.89 14.32; F123 15.92 -0.99 14.32"}, {"state": "the surface with 2 Cl on its In atom and 2 F fewer", "formula": "In₄₈O₆₆Cl₂F₁₀", "bonded_neighbours_Å": {"In102": "O84 2.10, O85 2.10, O86 2.11, F121 2.23, Cl126 2.66, Cl125 2.66"}, "bonds_that_tie_it_to_the_surface_Å": {"In102": [2.1, 2.1, 2.11, 2.23]}, "ligands'_bonds_to_metal_atoms_Å": ["Cl: Cl125–In101 2.75, Cl125–In102 2.66, Cl125–In111 2.64", "Cl: Cl126–In100 2.83, Cl126–In102 2.66, Cl126–In109 2.59"], "rise_from_its_starting_place_Å": 0.03, "bader_charges_e": {"In102": 1.91, "Cl125": -0.62, "Cl126": -0.62, "sum over the ligands": -1.24}, "gap_eV": {"r²SCAN+rVV10": 2.03, "HSE06-D3(BJ)": 3.0}, "dipole_e_Å": 0.02}, {"state": "the surface with 3 Cl on its In atom and 3 F fewer", "formula": "In₄₈O₆₆Cl₃F₉", "other_starts_relaxed_by_dft_lie_higher_by_eV": [0.0], "bonded_neighbours_Å": {"In102": "O86 2.10, O85 2.10, O84 2.10, Cl124 2.69, Cl126 2.69, Cl125 2.69"}, "bonds_that_tie_it_to_the_surface_Å": {"In102": [2.1, 2.1, 2.1]}, "ligands'_bonds_to_metal_atoms_Å": ["Cl: Cl124–In101 2.76, Cl124–In102 2.69, Cl124–In111 2.60", "Cl: Cl125–In100 2.76, Cl125–In102 2.69, Cl125–In109 2.60", "Cl: Cl126–In99 2.76, Cl126–In102 2.69, Cl126–In110 2.60"], "rise_from_its_starting_place_Å": 0.05, "bader_charges_e": {"In102": 1.85, "Cl124": -0.62, "Cl125": -0.62, "Cl126": -0.62, "sum over the ligands": -1.85}, "gap_eV": {"r²SCAN+rVV10": 2.05, "HSE06-D3(BJ)": 3.01}, "band_edges_from_the_vacuum_eV": {"r²SCAN+rVV10": {"highest_filled": -7.3, "lowest_empty": -5.25}, "HSE06-D3(BJ)": {"highest_filled": -7.99, "lowest_empty": -4.98}}, "dipole_e_Å": 0.0, "positions_Å": "O84 15.97 0.96 12.35; O85 14.33 -1.91 12.35; O86 12.66 0.95 12.35; In99 17.86 -0.04 13.11; In100 12.58 3.09 13.11; In101 12.52 -3.05 13.11; In102 14.32 0.00 13.21; In109 16.26 2.97 13.47; In110 15.92 -3.16 13.47; In111 10.78 0.19 13.47; Cl124 12.54 -1.00 14.96; Cl125 14.34 2.04 14.96; Cl126 16.08 -1.04 14.96"}, {"state": "HCl", "formula": "HCl", "bonded_neighbours_Å": {"H1": "Cl2 1.28"}, "bader_charges_e": {"H1": 0.29, "Cl2": -0.29}}, {"state": "HF", "formula": "HF", "bonded_neighbours_Å": {"H1": "F2 0.92"}, "bader_charges_e": {"H1": 0.72, "F2": -0.72}}, {"state": "the surface without its In atom and 3 F", "formula": "In₄₇O₆₆F₉", "other_starts_relaxed_by_dft_lie_higher_by_eV": [0.38, 0.4, 0.47], "bonded_neighbours_Å": {"O86": "In110 2.06, In61 2.08, In100 2.13", "O85": "In109 2.06, In59 2.08, In101 2.13", "O84": "In108 2.06, In60 2.08, In99 2.13", "F120": "In110 2.12, In101 2.21", "F121": "In109 2.12, In99 2.21", "In110": "O86 2.06, O92 2.15, O89 2.15, O117 2.16, F120 2.12", "In109": "O85 2.06, O91 2.15, O88 2.15, O119 2.16, F121 2.12", "In108": "O84 2.06, O90 2.15, O87 2.15, O118 2.16, F122 2.12"}, "gap_eV": {"r²SCAN+rVV10": 1.71, "HSE06-D3(BJ)": 2.71}, "dipole_e_Å": 0.43, "positions_Å": "O84 16.06 0.93 12.23; O85 14.26 -1.97 12.23; O86 12.65 1.04 12.23; In108 16.14 2.71 13.27; In109 15.75 -2.93 13.27; In110 11.07 0.22 13.27; F120 12.13 -1.15 14.48; F121 16.41 -1.32 14.48"}, {"state": "InCl₃", "formula": "InCl₃", "bonded_neighbours_Å": {"In1": "Cl2 2.30, Cl3 2.30, Cl4 2.30"}, "bader_charges_e": {"In1": 1.62, "Cl2": -0.54, "Cl3": -0.54, "Cl4": -0.54}, "homo_lumo_gap_eV": {"r²SCAN+rVV10": 4.79, "HSE06-D3(BJ)": 5.73}, "positions_Å": "In1 7.91 8.01 7.95; Cl2 7.73 6.33 9.51; Cl3 6.33 9.67 7.86; Cl4 9.68 8.03 6.49"}, {"state": "InF₃", "formula": "InF₃", "bonded_neighbours_Å": {"In1": "F4 1.92, F3 1.92, F2 1.92"}, "bader_charges_e": {"In1": 2.05, "F4": -0.68}}, {"state": "(InCl₃)₂", "formula": "In₂Cl₆", "bonded_neighbours_Å": {"In1": "Cl4 2.30, Cl3 2.30, Cl2 2.51, Cl7 2.51", "In5": "Cl6 2.30, Cl8 2.30, Cl7 2.51, Cl2 2.51"}, "bader_charges_e": {"In1": 1.66, "In5": 1.66, "Cl8": -0.54}}, {"state": "SiCl₄", "formula": "SiCl₄", "bonded_neighbours_Å": {"Si1": "Cl3 2.02, Cl2 2.02, Cl5 2.02, Cl4 2.02"}, "bader_charges_e": {"Si1": 3.03, "Cl5": -0.76}}, {"state": "SiFCl₃", "formula": "SiCl₃F", "bonded_neighbours_Å": {"Si1": "F2 1.57, Cl3 2.01, Cl4 2.01, Cl5 2.01"}, "bader_charges_e": {"Si1": 3.14, "F2": -0.86, "Cl5": -0.76}}]}, "run_times": ["r²SCAN+rVV10 relaxation in our DFT code, with the learned potential PET-MAD choosing the steps, 12 runs (122 to 126 atoms): 87 to 197 s each on 16 vCPUs (AMD EPYC).", "r²SCAN+rVV10 single point in our DFT code, with a search for lower electronic states, 12 runs (122 to 126 atoms): 194 to 374 s each on 16 vCPUs (AMD EPYC).", "search for low forms with the learned potential PET-MAD and D3(BJ), 9 runs (122 to 126 atoms): 1,019 to 3,901 s each on 16 vCPUs (AMD EPYC, Intel Xeon).", "search for low forms with the learned potential PET-MAD and D3(BJ) (126 atoms): 1,986 s on 32 vCPUs (AMD EPYC).", "rev-vdW-DF2 single point in our DFT code, with a search for lower electronic states, 5 runs (122 to 126 atoms): 163 to 220 s each on 16 vCPUs (AMD EPYC).", "RPBE single point in our DFT code, with a search for lower electronic states, 5 runs (122 to 126 atoms): 143 to 235 s each on 16 vCPUs (AMD EPYC).", "HSE06-D3(BJ) single point in our DFT code, with a search for lower electronic states, 4 runs (122 to 126 atoms): 30 to 40 s each on one H200.", "ωB97M-V single point in our DFT code, with a search for lower electronic states, 3 runs (122 to 126 atoms): 99 to 112 s each on one H200.", "ωB97M-V single point in our DFT code, with a search for lower electronic states, 2 runs (122 to 126 atoms): 108 to 114 s each on one H100.", "search for a molecule's low forms with the learned potential OrbMol-v2, 7 runs (2 to 7 atoms): 9 to 20 s each on 8 vCPUs (AMD EPYC).", "r²SCAN+rVV10 relaxation of a molecule in our DFT code, with the learned potential OrbMol-v2 choosing the steps, 7 runs (2 to 8 atoms): 12 to 20 s each on 16 vCPUs (AMD EPYC).", "r²SCAN+rVV10 single point of a molecule in our DFT code, with a search for lower electronic states, 6 runs (2 to 5 atoms): 28 to 37 s each on 8 vCPUs (AMD EPYC).", "rev-vdW-DF2 single point of a molecule in our DFT code, with a search for lower electronic states, 6 runs (2 to 5 atoms): 18 to 26 s each on 8 vCPUs (AMD EPYC).", "RPBE single point of a molecule in our DFT code, with a search for lower electronic states, 6 runs (2 to 5 atoms): 9 to 12 s each on 8 vCPUs (AMD EPYC).", "HSE06-D3(BJ) single point of a molecule in our DFT code, with a search for lower electronic states, 6 runs (2 to 5 atoms): 17 to 28 s each on 8 vCPUs (AMD EPYC).", "ωB97M-V single point of a molecule in our DFT code, with a search for lower electronic states, 6 runs (2 to 5 atoms): 55 to 99 s each on 8 vCPUs (AMD EPYC).", "HSE06-D3(BJ) single point in our DFT code, with a search for lower electronic states (122 atoms): 34 s on one H100.", "r²SCAN+rVV10 single point of a molecule in our DFT code, with a search for lower electronic states (8 atoms): 27 s on 16 vCPUs (AMD EPYC).", "rev-vdW-DF2 single point of a molecule in our DFT code, with a search for lower electronic states (8 atoms): 18 s on 16 vCPUs (AMD EPYC).", "RPBE single point of a molecule in our DFT code, with a search for lower electronic states (8 atoms): 8 s on 16 vCPUs (AMD EPYC).", "HSE06-D3(BJ) single point of a molecule in our DFT code, with a search for lower electronic states (8 atoms): 16 s on one H100.", "ωB97M-V single point of a molecule in our DFT code, with a search for lower electronic states (8 atoms): 18 s on one H200."]}